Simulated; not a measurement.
{"title": "SiH₃CH₃(g) → SiH₂CH₃* + H*, at two neighbouring atoms of a step's edge (bare C and bare C) on otherwise H-covered 4H-SiC(0001) with bilayer steps", "sort": "dissociative adsorption", "process": "epitaxy on 4H-SiC from the vapour, or its doping, pretreatment or contamination", "equation": "SiH₃CH₃(g) → SiH₂CH₃* + H*", "surface": "H-covered 4H-SiC(0001) with bilayer steps: the face that ends in Si, with a strip of the top bilayer, four zigzag chains wide, that runs along ⟨11-20⟩ and repeats every eight. The slab is two atomic layers thinner between the strips. The site is at the edge that ends in atoms with one dangling bond each. At the other edge, a top atom of Si is bonded to the lower terrace, and one of C bears two H. The terraces are far narrower than an off-axis wafer's, and only one of the polytype's two sorts of bilayer is on top. Each dangling bond bears H, except at the reacting site. The site is two neighbouring atoms of a step's edge (C and C), which are bare. What it costs to uncover a site isn't counted. In the equation, * marks a group on the surface.", "molecules": ["methylsilane"], "series": [{"series": "dissociative adsorption, as the face changes (reaction: SiH₃CH₃(g) → SiH₂CH₃* + H*; crystal: 4H-SiC; cover of the other sites: H)", "what_changes": "the face", "here": "(0001) with bilayer steps, at two neighbouring atoms of a step's edge (bare C and bare C)"}, {"series": "dissociative adsorption, as the reaction changes (crystal: 4H-SiC; face: (0001) with bilayer steps; cover of the other sites: H; at two neighbouring atoms of a step's edge (bare C and bare C))", "what_changes": "the reaction", "here": "SiH₃CH₃(g) → SiH₂CH₃* + H*"}, {"series": "dissociative adsorption, as the site changes (reaction: SiH₃CH₃(g) → SiH₂CH₃* + H*; crystal: 4H-SiC; face: (0001) with bilayer steps; cover of the other sites: H)", "what_changes": "the site", "here": "at two neighbouring atoms of a step's edge (bare C and bare C)"}], "method": {"slab": "The slab has 6 atomic layers, and was built at the bulk's r²SCAN+rVV10 lattice constants. Its lowest two layers are held, as is the underside's ending of H. The top's reconstruction and cover were chosen, and weren't tested against others. For this record DFT relaxed all but the 96 held atoms of the slab's 222 (Si₈₀C₈₀H₆₂), in a periodic cell of 12.30 by 21.30 Å at 90° (2.62 nm²) that is 22.5 Å high.", "dft": "Plane-wave PAW DFT in our DFT code, with a cutoff of 510 eV (around which the plane waves fade out), the single k-point (0.25, 0.25), Gaussian smearing of 0.02 eV and a dipole correction. Each gas is one molecule in a box, at the same cutoff. Structures were converged on r²SCAN+rVV10's own forces, to 0.03 eV/Å unless a doubt says otherwise, by our optimiser, in which a learned potential only chooses the next point. Each energy is then a single point with a search for lower electronic states, magnetic ones included. The values in HSE06-D3(BJ), rev-vdW-DF2, RPBE and ωB97M-V are such single points on r²SCAN+rVV10's structures, and not those methods' own minima or saddles. RPBE has no dispersion term, so can put a state that dispersion binds, as it does a large adsorbed molecule, far too high.", "search": "Paths were searched with the potential PET-MAD (PET-MAD-S 1.6, learned from r²SCAN without spin), with D3(BJ) added. From 2 choices of reacting atoms it relaxed 290 poses with the bonds half made, tried to climb from 8 of them to saddles, and drove the bonds from 30 other starts, and found 12 paths, repeats included. 2 of the lowest paths were then tried in DFT. A path, or another reaction altogether, may exist.", "zero_point_terms": "They are harmonic, from the vibrations of 18 atoms at and around the reacting bonds, with all the others held. Each is for r²SCAN+rVV10's own states, and needn't suit a method whose value is between others.", "warnings": "The optimiser's points go through the program's interface for dynamics, which can warn of a trajectory's energy whenever the search jumps to an unrelated structure. A real change of electronic state at a given structure shows against its single point, and is then listed as a doubt."}, "known_errors": ["This sort of step missed our check against measurements. Against 3 measured activation energies of hydrides' and HCl's sticking on Si(001) and Ge(001), with zero-point terms added and the lowest of our mechanisms for each, r²SCAN+rVV10 was off by 0.33 eV on average (98% of their mean size), and too low in each. On the same structures the error was 0.26 eV (77%) in HSE06-D3(BJ), 0.21 eV (62%) in rev-vdW-DF2, 0.19 eV (57%) in RPBE. An apparent activation energy of sticking is only a rough measure of the saddle's energy from the gas.", "In 94 random steps of this kind, a second search with two to four times the tries found a path more than 0.1 eV lower, or one with no barrier, in 6, where barriers averaged 1.0 eV. Six slower ones hadn't ended, and neither search can find a mechanism that wasn't among its routes.", "On our structures, mostly of non-metals, VASP's single points repeated 133 of r²SCAN+rVV10's barriers to 0.008 eV on average (1% of their mean size), and 159 reaction energies to 0.012 eV (1%). A finer k-mesh moved such values by under 0.01 eV on average (under 1%), and by 0.17 eV at most.", "Energies are electronic ones, extrapolated to no smearing, with no zero-point, thermal or entropy terms and no spin–orbit coupling. They hold for this slab and coverage, and the slab's size wasn't varied for this case."], "reacting_bonds": {"where_the_product's_search_began": "SiH₂CH₃ goes to a surface C atom and H to the other", "bonds_to_form": ["Si223–C30", "H228–C31"], "bonds_to_break": ["Si223–H228"]}, "outcome": "No path for this step was found, so the barrier is unknown. One search ended thus: “The search hadn't ended after 516 DFT calculations.” The product is the lowest that a separate search with the potential found, relaxed by DFT.", "values": [{"quantity": "barrier", "definition": "No path was found.", "eV": null}, {"quantity": "adsorption energy", "definition": "The energy of the adsorbed complex less that of the reactants apart. It's negative where the gas binds, before it reacts. Only places near the reacting sites were searched.", "eV": {"r²SCAN+rVV10": -0.27, "HSE06-D3(BJ)": -0.39, "rev-vdW-DF2": -0.29, "RPBE": 0.16, "ωB97M-V": -0.35}, "agreement": "The slab's 4 methods with dispersion agree on the sign, and span 0.12 eV, or 44% of r²SCAN+rVV10's value. RPBE, without dispersion, has the opposite sign to r²SCAN+rVV10.", "zero_point_term_to_add_eV": {"r²SCAN+rVV10": 0.02}}, {"quantity": "reaction energy", "definition": "The energy of the surface after the step less that of the reactants apart. It's negative where the step releases energy.", "eV": {"r²SCAN+rVV10": -3.77, "HSE06-D3(BJ)": -4.21, "rev-vdW-DF2": -3.85, "RPBE": -2.93, "ωB97M-V": -4.33}, "agreement": "The slab's 4 methods with dispersion agree on the sign, and span 0.56 eV, or 15% of r²SCAN+rVV10's value. RPBE, without dispersion, has the same sign as r²SCAN+rVV10.", "zero_point_term_to_add_eV": {"r²SCAN+rVV10": 0.2}}], "states": {"about": "All of these are r²SCAN+rVV10's, unless a key names another method. An atom's number is its place in the cell, and a bonded neighbour is any atom within about 1.3 times the sum of the covalent radii, which at a saddle can be a mere contact. Energies count from the surface before the step, with any arriving gas far away. Stiff vibrations are the harmonic ones above 1300 cm⁻¹, of the atoms around the reacting bonds alone. Bader's charges are left out where their basins were doubtful, and on a slab with covalent bonds between like atoms, where their signs can mislead. Löwdin's are on another scale, and are too positive by the electrons that their orbitals miss, as their mean shows. Atoms' moments are Hirshfeld's. A slab's gap and edges are those of the whole thin slab at its k-points, surface states and underside included, so they aren't the material's own. Those points omit Γ, so they can overstate even the slab's gap, and serve only to compare states. Where a molecule has no bound empty level, its LUMO is a state of its box. The dipole is the whole cell's, and is positive where its positive end is on top.", "in_order": [{"state": "the surface before the step", "is": "a minimum", "stiff_vibrations_per_cm": [2179, 2180, 2191], "bonded_neighbours_Å": {"C30": "Si15 1.84, Si14 1.85, Si46 1.85", "C31": "Si15 1.84, Si16 1.85, Si47 1.85"}, "loewdin_charges_e": {"C30": -0.78, "C31": -0.78, "mean of all atoms": 0.04}, "moments_muB": {"cell": 2.0, "C31": 0.61, "C30": 0.61, "Si15": 0.11}, "gap_eV": {"r²SCAN+rVV10": 1.62, "HSE06-D3(BJ)": 2.3}, "band_edges_from_the_vacuum_eV": {"r²SCAN+rVV10": {"highest_filled": -5.94, "lowest_empty": -4.33}, "HSE06-D3(BJ)": {"highest_filled": -6.32, "lowest_empty": -4.02}}, "dipole_e_Å": -2.42}, {"state": "the arriving gas", "is": "a molecule of SiCH₆", "lengths_Å": {"Si223–H228": 1.48}, "stiff_vibrations_per_cm": [1457, 1458, 2216, 2217, 2221, 3039, 3117, 3118], "bonded_neighbours_Å": {"Si223": "H230 1.48, H229 1.48, H228 1.48, C224 1.87", "H228": "Si223 1.48"}, "loewdin_charges_e": {"Si223": 0.74, "H228": -0.1, "mean of all atoms": 0.04}, "homo_lumo_gap_eV": {"r²SCAN+rVV10": 8.06, "HSE06-D3(BJ)": 8.33}}, {"state": "the adsorbed complex", "is": "a minimum off the path, the lowest that was found with the gas whole, which may lie at another site", "energy_eV": -0.27, "lengths_Å": {"Si223–H228": 1.49, "H228–C30": 2.69, "Si223–H212": 3.1}, "bonded_neighbours_Å": {"C30": "Si15 1.84, Si14 1.84, Si46 1.85", "H212": "Si50 1.49", "Si223": "H229 1.49, H230 1.49, H228 1.49, C224 1.87", "H228": "Si223 1.49"}, "loewdin_charges_e": {"C30": -0.78, "H212": -0.12, "Si223": 0.72, "H228": -0.11, "mean of all atoms": 0.04}, "moments_muB": {"cell": 2.0, "C31": 0.61, "C30": 0.6, "Si15": 0.11}, "gap_eV": {"r²SCAN+rVV10": 1.63, "HSE06-D3(BJ)": 2.31}, "dipole_e_Å": -2.4}, {"state": "the surface after the step", "is": "a minimum", "energy_eV": -3.77, "lengths_Å": {"Si223–C30": 1.93, "H228–C31": 1.1, "Si223–H228": 3.14}, "bonded_neighbours_Å": {"C30": "Si14 1.89, Si15 1.89, Si46 1.93, Si223 1.93", "C31": "H228 1.10, Si16 1.87, Si47 1.87, Si15 1.88", "Si223": "H229 1.47, H230 1.49, C224 1.87, C30 1.93", "H228": "C31 1.10"}, "loewdin_charges_e": {"C30": -0.99, "C31": -0.94, "Si223": 0.85, "H228": 0.21, "mean of all atoms": 0.04}, "gap_eV": {"r²SCAN+rVV10": 3.35, "HSE06-D3(BJ)": 3.97}, "band_edges_from_the_vacuum_eV": {"r²SCAN+rVV10": {"highest_filled": -5.89, "lowest_empty": -2.54}, "HSE06-D3(BJ)": {"highest_filled": -6.28, "lowest_empty": -2.31}}, "dipole_e_Å": -2.3}]}, "structures": {"about": "Positions in Å of the reacting groups and the atoms that hold them, with the vacuum along +z. The slab is periodic in its plane, so two bonded atoms may be printed a cell apart. The minima and saddles are r²SCAN+rVV10's.", "the surface before the step": "Si14 3.06 8.78 12.76; Si15 6.15 8.79 12.77; Si16 9.24 8.78 12.76; C30 4.61 9.50 12.06; C31 7.69 9.50 12.06; Si46 4.61 9.75 10.23; Si47 7.69 9.75 10.23", "the surface after the step": "Si14 3.08 8.74 12.75; Si15 6.16 8.75 12.76; Si16 9.23 8.76 12.75; C30 4.62 9.71 12.23; C31 7.69 9.61 12.11; Si46 4.61 9.78 10.30; Si47 7.69 9.74 10.24; Si223 4.75 11.19 13.46; C224 3.71 11.04 15.01; H225 3.92 11.95 15.59; H226 2.63 11.02 14.82; H227 3.96 10.18 15.62; H228 7.70 10.63 12.54; H229 4.46 12.52 12.90; H230 6.17 11.25 13.92"}, "run_times": ["relaxations with the learned potential PET-MAD and D3(BJ) (222 atoms): 36 s on 8 vCPUs (Intel Xeon).", "r²SCAN+rVV10 relaxation in our DFT code, with the learned potential PET-MAD choosing the steps, 12 runs (222 to 230 atoms): 77 to 1,096 s each on 16 vCPUs (AMD EPYC, Intel Xeon).", "r²SCAN+rVV10 single point in our DFT code, with a search for lower electronic states, 12 runs (222 to 230 atoms): 228 to 639 s each on 16 vCPUs (AMD EPYC, Intel Xeon).", "search for the step's paths with the learned potential PET-MAD and D3(BJ), 2 runs (230 atoms): 6,859 to 8,832 s each on 16 vCPUs (AMD EPYC).", "r²SCAN+rVV10 relaxation of a molecule in our DFT code, with the learned potential PET-MAD choosing the steps (8 atoms): 19 s on 8 vCPUs (AMD EPYC).", "r²SCAN+rVV10 single point of a molecule in our DFT code, with a search for lower electronic states (8 atoms): 18 s on 8 vCPUs (AMD EPYC).", "r²SCAN+rVV10 search for saddles and their ends in our DFT code, with the learned potential PET-MAD choosing the steps, 2 runs (230 atoms): 54,176 to 54,486 s each on 16 vCPUs (Intel Xeon).", "search for the lowest product with the learned potential PET-MAD and D3(BJ) (230 atoms): 591 s on 16 vCPUs (Intel Xeon).", "rev-vdW-DF2 single point of a molecule in our DFT code, with a search for lower electronic states (8 atoms): 14 s on 8 vCPUs (AMD EPYC).", "RPBE single point of a molecule in our DFT code, with a search for lower electronic states (8 atoms): 9 s on 8 vCPUs (AMD EPYC).", "HSE06-D3(BJ) single point of a molecule in our DFT code, with a search for lower electronic states (8 atoms): 14 s on 8 vCPUs (AMD EPYC).", "ωB97M-V single point of a molecule in our DFT code, with a search for lower electronic states (8 atoms): 40 s on 8 vCPUs (AMD EPYC).", "rev-vdW-DF2 single point in our DFT code, with a search for lower electronic states, 4 runs (222 to 230 atoms): 117 to 352 s each on 16 vCPUs (AMD EPYC, Intel Xeon).", "RPBE single point in our DFT code, with a search for lower electronic states, 4 runs (222 to 230 atoms): 123 to 328 s each on 16 vCPUs (AMD EPYC, Intel Xeon, Intel Xeon 6975P-C).", "HSE06-D3(BJ) single point in our DFT code, with a search for lower electronic states (222 atoms): 53 s on one H200.", "ωB97M-V single point in our DFT code, with a search for lower electronic states (222 atoms): 100 s on one H200.", "HSE06-D3(BJ) single point in our DFT code, with a search for lower electronic states, 3 runs (230 atoms): 26 to 28 s each on one H100.", "ωB97M-V single point in our DFT code, with a search for lower electronic states, 3 runs (230 atoms): 86 to 106 s each on one H100.", "r²SCAN+rVV10 force constants by finite differences in our DFT code, 4 runs (222 to 230 atoms): 1,805 to 11,940 s each on 16 vCPUs (AMD EPYC, Intel Xeon).", "r²SCAN+rVV10 force constants by finite differences in our DFT code (8 atoms): 98 s on 8 vCPUs (AMD EPYC)."]}